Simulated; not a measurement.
{"formula": "FeTiO3", "space_group": "P1", "property": "an insulator's band gap by Slater's half-occupation idea, a semilocal stand-in for GW", "method": {"name": "the DFT-1/2 method, starting from the crystal as relaxed in r²SCAN+U (U = 2.5 eV on Fe and 1.4 eV on Ti)", "program": "VASP 6.6.1; Quantum ESPRESSO 7.5 for the free atoms' tabulated potentials", "run_in": "PBEsol-1/2", "in_general": "Ferreira, Marques and Teles's method (2008) adds to PBEsol the change in an atom's potential on losing half an electron, cut off to give the widest gap. It is self-consistent, without spin–orbit coupling. Quantum ESPRESSO's atomic code gives that change in the potential, and VASP the levels. Our own scripts trim the change, add it to the PAW data, choose the shells and radii, and find the band edges.", "caveats": ["Its base functional and its rule for d shells were kept here partly because the alternatives overshot measured gaps further, and this crystal may have been among those compared."]}, "caution": "Some of these results are doubtful; see the notes after them.", "structure": {"cell": {"a": 5.078, "b": 5.108, "c": 5.515, "alpha": 116.76, "beta": 90.01, "gamma": 119.75}, "sites": [["Fe", "1a", 0, 0, 0], ["Fe", "1a", 0.2949, 0.5789, 0.8706], ["Ti", "1a", 0.501, 0.9979, 0.497], ["Ti", "1a", 0.7912, 0.5811, 0.374], ["O", "1a", 0.0818, 0.7764, 0.1919], ["O", "1a", 0.2027, 0.8017, 0.6663], ["O", "1a", 0.426, 0.5145, 0.2059], ["O", "1a", 0.585, 0.4562, 0.6677], ["O", "1a", 0.6946, 0.1242, 0.2058], ["O", "1a", 0.8633, 0.0686, 0.6753]], "relaxed_in": "r²SCAN+U (U = 2.5 eV on Fe and 1.4 eV on Ti)", "starting_structure": "a measured one from the Crystallography Open Database"}, "values": {"band_gap_in_PBEsol-1/2_in_eV": 0.15, "excess_of_the_least_direct_gap_over_the_band_gap_in_PBEsol-1/2_in_eV": 0.01}, "notes_on_the_results": {"notes": ["Band gap in PBEsol-1/2, by VASP, on the structure and in the magnetic order that r²SCAN+U gave: 0.15 eV, indirect. The least direct gap is 0.16 eV. That is in the zone of the magnetic cell, which is twice as large as the crystal's primitive cell and folds its bands. It began from free atoms with the ground state's moments, so a shell that has a choice of orbitals may have filled others than the ground state's.", "In plain PBEsol, the valence top's projection on the atoms' orbitals is 88% Fe d. Half an electron was taken from Fe 3d.", "The radius was scanned on a coarser k-mesh, where plain PBEsol gives a gap of 0.10 eV. With Fe 3d's potential cut off at 1.68, 1.97 and 2.30 Å, the gap is 0.18, 0.19 and 0.18 eV, so 2.04 Å was taken, at the peak of a curve through those.", "With the correction, the projection is 90% Fe d at the valence top, and 86% Fe d at the conduction bottom. Both edges have much Fe d in them. The correction lowers all of a shell's orbitals alike, so the method is unreliable for such a gap.", "The method is poor for magnets. In our tests the gaps of Fe₂O₃, MnO and NiO lay 0.6, 1.6 and 3.3 eV under the measured ones, Cr₂O₃'s wasn't widened, and CoO's and EuO's stayed closed. Both spins have the same correction here, but Doumont, Tran and Blaha (2019) did little better on the first five with one that depends on the spin.", "Band gap in r²SCAN+U itself, by our DFT code in the ground state: 1.99 eV, indirect.", "Moments within atomic spheres in PBEsol-1/2: Fe 3.10 μB (r²SCAN+U has 3.41)."], "on_the_method": {"caveats": ["The least direct gap is 0.16 eV. That is in the zone of the magnetic cell, which is twice as large as the crystal's primitive cell and folds its bands. It began from free atoms with the ground state's moments, so a shell that has a choice of orbitals may have filled others than the ground state's.", "With the correction, the projection is 90% Fe d at the valence top, and 86% Fe d at the conduction bottom. Both edges have much Fe d in them. The correction lowers all of a shell's orbitals alike, so the method is unreliable for such a gap.", "The method is poor for magnets. In our tests the gaps of Fe₂O₃, MnO and NiO lay 0.6, 1.6 and 3.3 eV under the measured ones, Cr₂O₃'s wasn't widened, and CoO's and EuO's stayed closed. Both spins have the same correction here, but Doumont, Tran and Blaha (2019) did little better on the first five with one that depends on the spin."]}}, "run_times": {"this_calculation": ["VASP, PBEsol-1/2 ground state and band-edge search, with the coarser runs that choose the correction (20 atoms, 48 k-points, spin-polarised): 99 min on 16 vCPUs (AMD EPYC)."]}}